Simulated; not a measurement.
{"formula": "CePuBr6", "space_group": "C2/m", "property": "effective masses", "method": {"name": "r²SCAN+rVV10 without spin–orbit coupling or phonons, as the bare bands' conductivity masses, averaged over each edge's carriers at 300 K", "program": "Our DFT code and BoltzTraP2 26.3.1"}, "notes": ["A carrier's mass is the harmonic mean over directions.", "The distance to the next band is the least at one k-point, among the states within 0.1 eV of the edge.", "A density-of-states mass is that of one band with both spins which would hold as many carriers.", "The moments are held in their order, which a real crystal may have lost at 300 K. Another order, even of nearly the same energy, can halve or double a heavy mass.", "Values are capped at 50 mₑ. A heavier mass is only rough, and the interpolation's noise can make it far too light.", "In reality an actinide's 5f bands are much changed by spin–orbit coupling and by correlation, which are left out, so the figures for any edge that is made of them are only a rough guide.", "Coordinates of k are in the reciprocal axes of the conventional cell.", "The remaining notes are on the crystal's structure and ground state.", "r²SCAN leaves the 4f electron of trivalent Ce at the Fermi level, which can make an insulator a metal. A partly filled 4f shell has several states in r²SCAN, and a calculation can end in one that is up to 0.1 eV per atom above the lowest.", "A partly filled 5f shell has several states in r²SCAN, and a calculation can end in one that is up to 0.1 eV per atom above the lowest, with another gap and another ranking of the magnetic orders.", "r²SCAN puts the filled 5f levels of plutonium too high and the empty ones too low, so the real gap may be much wider than r²SCAN's, as it was by 1.5 to 2 eV in our tests of three dioxides.", "r²SCAN+rVV10 can choose the wrong magnetic order, or give one to a crystal that really has none."], "caution": "Some of these results are doubtful; see the notes after them.", "values": {"electron_mass_mₑ": 28, "electron_masses_by_direction_mₑ": {"at 3° from [101]": 12, "at 3° from [10−1]": 40, "along b": "over 50"}, "electron_mass_within_layers_mₑ": 19, "electron_density_of_states_mass_mₑ": 14, "effective_density_of_conduction_states_at_300_K_per_cm3": 1.3e+21, "conduction_bottom_at": "zone-boundary point k = (0, 1, 0.5)", "distance_to_the_next_conduction_band_of_its_spin_eV": 0.03, "distance_to_the_conduction_bottom_of_the_other_spin_eV": 1.33, "hole_mass_mₑ": "over 50", "hole_masses_by_direction_mₑ": {"along b": "over 50", "at 17° from the normal to the bc plane": "over 50", "at 17° from c": "over 50"}, "hole_mass_within_layers_mₑ": "over 50", "hole_density_of_states_mass_mₑ": 24, "effective_density_of_valence_states_at_300_K_per_cm3": 2.9e+21, "valence_top_at": "Γ", "distance_to_the_next_valence_band_of_its_spin_eV": 0.33, "distance_to_the_valence_top_of_the_other_spin_eV": 1.93}, "structure": {"cell": {"a": 7.186, "b": 11.661, "c": 7.188, "beta": 106.59}, "sites": [["Ce", "2a", 0, 0, 0], ["Pu", "2d", 0, 0.5, 0.5], ["Br", "4i", 0.2483, 0, 0.7459], ["Br", "8j", 0.2559, 0.1666, 0.2522]], "relaxed_in": "r²SCAN+rVV10", "starting_structure": "a calculated one from the Alexandria database"}, "ground_state": {"method": "r²SCAN+rVV10", "program": "our DFT code", "energy_above_hull_meV_per_atom": 81, "magnetic_order": "ferromagnetic", "kind_of_order_is_decided_in_this_method": false}, "repeats": [{"of": "a calculation of effective masses", "report": ["Carrier masses, on the structure that our DFT code relaxed, by BoltzTraP2 on VASP's bands in r²SCAN+rVV10 without spin–orbit coupling, whose gap is 0.72 eV. They are averaged over the carriers in all of a band edge's valleys at 300 K, with one relaxation time. Below, k is in the reciprocal axes of the conventional cell. The figures below are only a guide, and don't count as a repeat, whether they agree or not.", "Electrons, whose edge lies at the zone-boundary point k = (0, 1, 0.5): 13.2 mₑ at 6° from [101], 30.8 at 5° from [10−1] and 390 along b, with a harmonic mean of 27.0. Within the layers the mass runs from 13.2 mₑ at 6° from [101] to 30.8 at 5° from [10−1], with a harmonic mean of 18.4. Their band comes within 0.02 eV of that edge at a point near k = (0.26, 0, 0.13), where the gap counts as direct. Their density-of-states mass, that of one band with both spins which would hold as many carriers as all their valleys do, is 13.7 mₑ. At the edge's own wavevector, the next band of its spin lies 0.14 eV higher. Among the states within 0.1 eV of the edge, that vertical distance falls to about 0.03 eV. The other spin's edge lies about 1.24 eV higher.", "Holes, whose edge lies at Γ: 1700 mₑ along b, 1900 at 10° from [101] and 5000 at 10° from [10−1], with a harmonic mean of 2300. Within the layers the mass runs from 1900 mₑ at 10° from [101] to 5000 at 10° from [10−1], with a harmonic mean of 2700. Their band comes within 0.02 eV of that edge at a point near k = (0.26, 0, 0.13), where the gap counts as direct. Their density-of-states mass, that of one band with both spins which would hold as many carriers as all their valleys do, is 23.5 mₑ. At the edge's own wavevector, the next band of its spin lies 0.23 eV lower. Among the states within 0.1 eV of the edge, that vertical distance falls to about 0.22 eV. The other spin's edge lies about 1.97 eV lower.", "A mass over 50 mₑ is only rough, and the interpolation's noise can make it far too light.", "The interpolation failed this tool's checks on a uniform k-mesh of 192 points, so these masses are from one of 4,096, with any finer points near the band edges.", "Each run chooses its own uniform k-mesh, which here has 4,096 points, so part of any difference from another run may be the mesh's.", "In reality an actinide's 5f bands are much changed by spin–orbit coupling and by correlation, which are left out, so the figures for any edge that is made of them are only a rough guide.", "VASP's mean masses are 27.0 mₑ for electrons and over 50 for holes. These masses aren't settled, since they fail this tool's usual checks: the holes' interpolated slopes are too far from the calculated ones."], "run_times": {"this_calculation": ["BoltzTraP2, band interpolation and Boltzmann transport, 3 runs (8 atoms, 7 bands): from 4 s (225 irreducible k-points) to 13 s (1,458 irreducible k-points) on 4 vCPUs, summing to 22 s.", "BoltzTraP2, band interpolation and Boltzmann transport (8 atoms, 7 bands, 5,467 irreducible k-points): 65 s on 32 vCPUs (Intel Xeon)."]}}], "notes_on_the_results": {"notes": ["The conduction band comes within 0.02 eV of its bottom at a point near k = (0.25, 0, 0.16) too.", "Electrons, whose edge lies at the zone-boundary point k = (0, 1, 0.5): 12.3 mₑ at 3° from [101], 40.1 at 3° from [10−1] and 440 along b, with a harmonic mean of 27.7. Within the layers the mass runs from 12.3 mₑ at 3° from [101] to 40.1 at 3° from [10−1], with a harmonic mean of 18.9. Their band comes within 0.02 eV of that edge at a point near k = (0.25, 0, 0.16), where the gap counts as direct. Their density-of-states mass, that of one band with both spins which would hold as many carriers as all their valleys do, is 14.0 mₑ. At the edge's own wavevector, the next band of its spin lies 0.14 eV higher. Among the states within 0.1 eV of the edge, that vertical distance falls to about 0.03 eV. The other spin's edge lies about 1.33 eV higher.", "The valence band comes within 0.02 eV of its top at a point near k = (0.25, 0, 0.16) too.", "Holes, whose edge lies at Γ: 2400 mₑ along b, 3200 at 17° from the normal to the bc plane and 10000 at 17° from c, with a harmonic mean of 3700. Within the layers the mass runs from 3200 mₑ at 17° from the normal to the bc plane to 10000 at 17° from c, with a harmonic mean of 4900. Their band comes within 0.02 eV of that edge at a point near k = (0.25, 0, 0.16), where the gap counts as direct. Their density-of-states mass, that of one band with both spins which would hold as many carriers as all their valleys do, is 23.9 mₑ. At the edge's own wavevector, the next band of its spin lies 0.34 eV lower. Among the states within 0.1 eV of the edge, that vertical distance falls to about 0.33 eV. The other spin's edge lies about 1.93 eV lower.", "HSE06 puts the conduction bottom at zone-boundary point k = (0.5, 0.5, 0), so the electrons' masses may differ from these.", "HSE06 puts the valence top at zone-boundary point k = (0.5, 0.5, −0.5), so the holes' masses may differ from these.", "The gap of these bands, 0.63 eV, is well under HSE06's, 3.37, so their edges may be other states than the real ones, or have other shapes.", "The conduction band may be cerium's 4f, which r²SCAN misplaces.", "The remaining notes are on the crystal's structure and ground state.", "The ground state's moments on plutonium are the spins alone, without the orbital moments that spin–orbit coupling brings. The real moments on plutonium, and their order, may be quite different, or they may vanish.", "The magnetic order is undecided, since the lowest states are too close to rank with confidence.", "The magnetic order is in doubt, since the runs that ranked the orders may have filled the orbitals differently."], "on_the_method": {"known_error": "We have no test on magnets or on bands as narrow as its electrons' and holes', whose masses depend strongly on the functional, and whose real carriers often hop as small polarons."}}, "run_times": {"this_property": ["Our DFT code, r²SCAN+rVV10 single point with band energies, 5 runs (8 atoms, 160 k-points, spin-polarised): from 2.4 min (bands at 231 k-points) to 3.6 min (bands at 320 k-points) on 16 vCPUs (Intel Xeon), summing to 16 min.", "BoltzTraP2, band interpolation and Boltzmann transport (8 atoms, 6 bands, 251 irreducible k-points): 3 s on 4 vCPUs (Intel Xeon).", "Together these used 4.2 vCPU-hours."]}}